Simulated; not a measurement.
{"formula": "BaSr7Nb8O24", "space_group": "Pm-3m", "property": "electric field gradients and quadrupole couplings", "method": {"name": "r²SCAN", "program": "dft", "known_error": "In our tests on 74 crystals, 83 quadrupole couplings of various elements lay typically 10% from the measured ones, and within 25% four times in five, though small ones can be far off."}, "caution": "Some of these results are doubtful; see the notes after them.", "structure": {"cell": {"a": 8.092}, "sites": [["Ba", "1a", 0, 0, 0], ["Sr", "1b", 0.5, 0.5, 0.5], ["Sr", "3c", 0, 0.5, 0.5], ["Sr", "3d", 0.5, 0, 0], ["Nb", "8g", 0.2509, 0.2509, 0.2509], ["O", "12i", 0, 0.2529, 0.2529], ["O", "12j", 0.5, 0.2508, 0.2508]], "relaxed_in": "r²SCAN", "starting_structure": "a guess, made by putting other elements into another crystal's structure, and relaxing or resizing it with learned potentials"}, "values": {"sites": null}, "ground_state": {"method": "r²SCAN", "program": "dft", "energy_above_hull_meV_per_atom": 3, "magnetic_order": "none"}, "notes_on_the_results": {"notes": ["The gradients are for atoms at rest. Vzz is the tensor's principal value of largest size, in 10²¹ V/m², and η its asymmetry. C_Q is the size of eQVzz/h, for ⁹³Nb, which has spin 9/2 and Q = −320 mb (Stone, IAEA, INDC(NDS)-0833, 2021). A site's number counts its element's sites in the structure's order. None is given as a value, since a gradient at Nb didn't settle.", "The gradient at Nb didn't settle, since its Vzz of about +0.27 changes by 0.08 on a coarser mesh of k-points.", "Vzz at other sites: Ba 0 by symmetry, Sr1 0 by symmetry, Sr2 +0.62, Sr3 +0.26, O1 +0.41, O2 −0.36.", "At another element's site that isn't called unsure, a coarser mesh of k-points may change the gradient by up to a quarter, or by 0.04 × 10²¹ V/m² where it is small."]}, "run_times": {"this_property": ["r²SCAN single point with electric field gradients, 2 runs (40 atoms): 12 s (5×5×5 k-mesh) and 21 s (256 k-points) on 16 vCPUs (Intel Xeon)."]}}